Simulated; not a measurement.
{"reaction": "Se(OMe)2 + NH3 → Se(NH2)(OMe) + MeOH", "what": "Exchange of OMe in dimethoxoselenium with NH3, in the gas", "ligands": {"OMe": "methoxo", "NH2": "amido"}, "about": "Each species is calculated as one uncharged molecule in vacuum, in its lowest form found, whatever its form in a real solid, liquid or vapour. Molecules are chosen to fill series, and some have never been made.", "series": ["Exchange of OMe in M(OMe)2 with NH3, in the gas", "Exchange of X in SeX2 with NH3, in the gas"], "method": {"program": "The DFT code, in Gaussian basis sets, with all electrons and scalar relativity (X2C).", "structures": "Shapes, conformers and spins were searched with the learned potential OrbMol-v2. The lowest few of each spin were then relaxed in PBE0-D3(BJ), which also gave the harmonic vibrations. That used x2c-TZVPPall on C and H, and the energies' basis on other atoms.", "energies": "Single points on those structures, each with a search for lower electronic states, in x2c-TZVPPall (quadruple zeta from K on) with added diffuse functions, and with no counterpoise correction. Open shells are unrestricted, and so is a singlet where that lowers it. Each species has the spin that is lowest in ωB97M-V, which is the main method. ωB97M(2) is a double hybrid.", "CCSD(T)": "On restricted Hartree–Fock orbitals, in x2c-TZVPPall, plus MP2's change on going to x2c-QZVPPall with added diffuse functions. Hf to Hg instead have cc-pwCVTZ-PP and cc-pwCVQZ-PP, with core potentials. The valence is correlated, with any shells just under it, and the rest is frozen. It isn't extrapolated to a complete basis.", "thermal_terms": "An ideal gas at 1 bar, of rigid rotors with PBE0-D3(BJ)'s unscaled harmonic vibrations. The entropy of modes under about 100 cm⁻¹ is damped by Grimme's formula. Only one conformer counts, so entropies and free energies of floppy molecules are rough. All the methods share these terms, and the spin–orbit shift.", "charges_and_bond_orders": "Intrinsic charges and spin populations come from the DFT code's own form of intrinsic atomic orbitals, and bond orders are Wiberg–Mayer indices in similar orbitals.", "spin_orbit_coupling": "Only degenerate radicals' first-order lowering is counted, from their PBE0 orbitals, or for a free atom from the DFT code's built-in PBE atom."}, "check_against_measurements": "This reaction counts as unchecked, as the check had too few cases like it. On 30 measured exchange enthalpies (nearly all the mean, per ligand, of replacing all of a centre's halides, methyls or hydrides with HF or water), ωB97M-V is off by a mean of 5 kJ/mol (11%), and passes the marks that were set beforehand.", "check_of_the_search": "Of 139 random reactions that were searched again, with 2.5 times the effort and other random starts, 0 of 263 species and 2 of 32 saddles came out over 4 kJ/mol lower. The largest fall in a barrier was 41 kJ/mol (13%). The reaction enthalpies moved by a mean of 0.1 kJ/mol (0.04%). That leaves out 1 whose repeat hadn't ended.", "products_less_reactants": {"enthalpy_at_298_K_kJ_per_mol": {"ωB97M-V": -5.2, "PBE0-D3(BJ)": -9.5, "r²SCAN-D4": -2.7, "ωB97M(2)": -2.1, "CCSD(T)": -3.8}, "agreement": "The 5 values leave its sign open, as at least one is within 4 kJ/mol of zero. They span 7 kJ/mol, or 142% of ωB97M-V's.", "its_parts_kJ_per_mol": {"ωB97M-V electronic energy": -6.4, "spin–orbit shift": 0.0, "PBE0-D3(BJ) zero-point energy": 3.5, "heating to 298 K": -2.4}, "PBE0-D3(BJ)_entropy_at_298_K_J_per_mol_K": 20, "ωB97M-V_Gibbs_energy_at_1_bar_kJ_per_mol": {"298 K": -11, "500 K": -16, "700 K": -21}, "D3(BJ)_dispersion's_part_of_PBE0's_value_kJ_per_mol": 1.5}, "barrier": {"path": "One step, in the reactant's spin, in which one molecule of the co-reactant binds to the centre, and passes a hydrogen to the leaving ligand's donor atom. No other mechanism was searched, and one may be faster. Any complex of the two reactants isn't calculated here. Where a Lewis acid meets a base such as NH3 or H2O, the barrier from their complex can be higher by 100 kJ/mol or more.", "search": "It's the lowest found in 24 tries with the learned potential OrbMol-v2, refined in PBE0-D3(BJ). It was followed downhill to both sides in PBE0-D3(BJ) too.", "check_against_measurements": "This kind of step is unchecked, as the check had no such case. A check on 9 measured activation energies (of β-hydride elimination from alkyls of B, Al and Ga, and of the decay of SiH4, Si2H6 and GeH4) missed its marks, as only 5 gave a saddle in PBE0. With ωB97M-V added for such saddles, 9 of the same cases give one, and ωB97M-V is off by a mean of 10 kJ/mol (6.3%), and most on Si2H6, whose saddle lies under its products. Its changes between like molecules are 83% off, and too few are clear for a verdict.", "from_the_separate_reactants_to_the_saddle_without_tunnelling": {"enthalpy_at_298_K_kJ_per_mol": {"ωB97M-V": 135.0, "PBE0-D3(BJ)": 119.0, "r²SCAN-D4": 109.7, "ωB97M(2)": 138.3, "CCSD(T)": 137.2}, "agreement": "The 5 values agree on its sign. They span 29 kJ/mol, or 21% of ωB97M-V's.", "its_parts_kJ_per_mol": {"ωB97M-V electronic energy": 137.1, "spin–orbit shift": 0.0, "PBE0-D3(BJ) zero-point energy": 3.4, "heating to 298 K": -5.5}, "PBE0-D3(BJ)_entropy_at_298_K_J_per_mol_K": -156, "ωB97M-V_Gibbs_energy_at_1_bar_kJ_per_mol": {"298 K": 181, "500 K": 213, "700 K": 243}, "D3(BJ)_dispersion's_part_of_PBE0's_value_kJ_per_mol": -8.8}, "saddle_in_PBE0-D3(BJ)": {"imaginary_wavenumber_cm⁻¹": 234, "breaking": [{"bond": "N–H", "length_Å": 1.514, "order": 0.27}, {"bond": "Se–O", "length_Å": 2.154, "order": 0.39}], "forming": [{"bond": "O–H", "length_Å": 1.038, "order": 0.58}, {"bond": "Se–N", "length_Å": 2.053, "order": 0.67}], "moving_hydrogen's_intrinsic_charge_e": 0.37, "centre's_intrinsic_charge_e": 0.58, "atoms_Å": "Se 0.000 0.000 0.000; C 0.337 2.378 -1.416; O 0.961 1.165 -1.089; H -0.174 2.819 -0.553; H 1.111 3.070 -1.761; H -0.396 2.251 -2.221; C -0.322 -0.785 -2.918; O -1.085 -0.273 -1.840; H 0.072 -1.777 -2.685; H -0.956 -0.833 -3.806; H 0.509 -0.105 -3.092; N -1.473 -1.418 0.190; H -1.546 -1.003 -1.264; H -1.064 -2.286 0.510; H -2.176 -1.114 0.850"}}, "rates": {"method": "Transition-state theory for this one path, with no tunnelling or recrossing, for a free precursor molecule in 100 Pa of the co-reactant. It's capped where the step or its reverse would outrun the collisions of hard spheres 5 Å across. Where the two bind by over about 90 kJ/mol, most of the precursor can be held as their complex, and reacts more slowly than this. It's the forward rate alone, in the high-pressure limit, so a small molecule at a reactor's pressure can be far slower, and a surface far faster. The rates aren't checked against measurements, and an error of 10 kJ/mol changes one 8-fold at 300 °C. The methods share their entropies, whose error can be tenfold too, and isn't in the spread.", "200 °C": {"log10_of_the_rate_per_s": {"ωB97M-V": -13.0, "PBE0-D3(BJ)": -11.3, "r²SCAN-D4": -10.2, "ωB97M(2)": -13.4, "CCSD(T)": -13.3}, "spread_across_methods_in_powers_of_ten": 3.2, "in_ωB97M-V": {"set_by": "the saddle", "ΔH_kJ_per_mol": 135, "log10_of_the_prefactor_of_exp(−ΔH/RT)_per_s": 1.9}}, "300 °C": {"log10_of_the_rate_per_s": {"ωB97M-V": -10.3, "PBE0-D3(BJ)": -8.9, "r²SCAN-D4": -8.0, "ωB97M(2)": -10.6, "CCSD(T)": -10.5}, "spread_across_methods_in_powers_of_ten": 2.6, "in_ωB97M-V": {"set_by": "the saddle", "ΔH_kJ_per_mol": 136, "log10_of_the_prefactor_of_exp(−ΔH/RT)_per_s": 2.0}}, "400 °C": {"log10_of_the_rate_per_s": {"ωB97M-V": -8.4, "PBE0-D3(BJ)": -7.2, "r²SCAN-D4": -6.4, "ωB97M(2)": -8.7, "CCSD(T)": -8.6}, "spread_across_methods_in_powers_of_ten": 2.2, "in_ωB97M-V": {"set_by": "the saddle", "ΔH_kJ_per_mol": 136, "log10_of_the_prefactor_of_exp(−ΔH/RT)_per_s": 2.2}}}, "species": [{"species": "Se(OMe)2", "name": "dimethoxoselenium", "formula": "C2H6O2Se", "spin": "singlet", "starts_relaxed": {"by the learned potential": 32, "by DFT, until clearly higher": 1}, "in_PBE0-D3(BJ)": {"bonds_to_the_centre": [{"ligand": "OMe", "count": 2, "distances_Å": {"Se–O": 1.778}, "bond_order": 0.88, "relaxed_force_constant_N_per_m": 354, "ligand's_intrinsic_charge_e": -0.33}], "angles_degrees": {"O–Se–O": [101]}, "centre's_charge_e": {"intrinsic": 0.67, "Bader": 0.97}, "dipole_moment_D": 0.6, "highest_filled_level_eV": -6.4, "orbital_gap_eV": 5.57, "zero_point_energy_kJ_per_mol": 221.0, "entropy_at_298_K_J_per_mol_K": 355, "strongest_harmonic_infrared_bands_[cm⁻¹,km/mol]": [[618, 93], [1051, 189], [1068, 57], [3032, 101], [3110, 45]], "atoms_Å": "Se 0.000 0.000 0.000; C 0.569 2.392 -1.139; O 1.126 1.137 -0.775; H 0.135 2.899 -0.273; H 1.390 2.990 -1.537; H -0.197 2.275 -1.909; C -0.282 -1.496 -2.243; O -0.938 -0.555 -1.405; H -1.005 -1.782 -3.009; H 0.593 -1.052 -2.723; H 0.025 -2.382 -1.682"}}, {"species": "NH3", "name": "ammonia", "formula": "H3N", "smiles": "N", "spin": "singlet"}, {"species": "Se(NH2)(OMe)", "name": "amido(methoxo)selenium", "formula": "CH5NOSe", "spin": "singlet", "starts_relaxed": {"by the learned potential": 32, "by DFT, until clearly higher": 1}, "in_PBE0-D3(BJ)": {"bonds_to_the_centre": [{"ligand": "NH2", "count": 1, "distances_Å": {"Se–N": 1.797}, "bond_order": 1.04, "relaxed_force_constant_N_per_m": 316, "ligand's_intrinsic_charge_e": -0.19}, {"ligand": "OMe", "count": 1, "distances_Å": {"Se–O": 1.804}, "bond_order": 0.81, "relaxed_force_constant_N_per_m": 315, "ligand's_intrinsic_charge_e": -0.37}], "angles_degrees": {"N–Se–O": [105]}, "centre's_charge_e": {"intrinsic": 0.56, "Bader": 0.87}, "dipole_moment_D": 1.96, "highest_filled_level_eV": -6.43, "orbital_gap_eV": 5.94, "zero_point_energy_kJ_per_mol": 180.0, "entropy_at_298_K_J_per_mol_K": 329, "strongest_harmonic_infrared_bands_[cm⁻¹,km/mol]": [[524, 228], [604, 39], [1075, 118], [3011, 58], [3078, 37]], "atoms_Å": "Se 0.000 0.000 0.000; N 1.098 -0.850 1.141; H 2.058 -0.541 1.122; H 0.749 -0.970 2.080; C -0.875 1.972 1.665; O -0.032 1.714 0.562; H -1.904 1.653 1.474; H -0.514 1.478 2.574; H -0.859 3.051 1.830"}}, {"species": "MeOH", "name": "methanol", "formula": "CH4O", "smiles": "CO", "spin": "singlet"}], "run_times": ["search over shapes, conformers and spins, with the learned potential OrbMol-v2, 4 runs (4 to 11 atoms): 11 to 66 s each on 4 vCPUs (AMD EPYC).", "PBE0-D3(BJ) relaxations and vibrations, in the DFT code, 4 runs (4 to 11 atoms): 7 to 134 s each on 4 vCPUs (AMD EPYC).", "single points in four functionals, with PBE0's charges and bond orders, in the DFT code, 4 runs (4 to 11 atoms): 15 to 84 s each on 4 vCPUs (AMD EPYC).", "CCSD(T) in a triple-zeta basis, and MP2 in a quadruple-zeta one, in the DFT code, 2 runs (11 to 15 atoms): 34 to 127 s each on 16 vCPUs (AMD EPYC).", "CCSD(T) in a triple-zeta basis, and MP2 in a quadruple-zeta one, in the DFT code, 2 runs (4 to 6 atoms): 3 to 5 s each on 4 vCPUs (AMD EPYC).", "CCSD(T) in a triple-zeta basis, and MP2 in a quadruple-zeta one, in the DFT code (9 atoms): 40 s on 8 vCPUs (AMD EPYC).", "search for the saddle point, with the learned potential OrbMol-v2 (15 atoms): 311 s on 4 vCPUs (AMD EPYC).", "PBE0-D3(BJ) saddle search and vibrations, in the DFT code (15 atoms): 296 s on 8 vCPUs (AMD EPYC).", "single points in four functionals, with PBE0's charges and bond orders, in the DFT code (15 atoms): 135 s on 8 vCPUs (AMD EPYC)."]}